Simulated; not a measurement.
{"formula": "C15H8Cl2Fe2O7", "space_group": "P-1", "property": "Mössbauer parameters", "of": {"nucleus": "57Fe"}, "method": {"name": "r²SCAN+rVV10", "program": "dft", "known_error": "In our tests its isomer shifts missed 37 measured ones by 0.07 mm/s on average, and its splittings were typically a quarter off, but far more in FeSi, FeP and FeSe and where d orbitals are nearly degenerate."}, "notes": ["The parameters are for atoms at rest. Velocities are for the γ ray of 14.41 keV. The splitting has the sign of eQVzz, for the excited level's tabulated quadrupole moment Q of +160 mb (Stone, IAEA, INDC(NDS)-0833, 2021). A site's number counts its element's sites in the structure's order.", "The isomer shift is against α-iron, at room temperature, from the density at the nucleus by a straight line that is fitted to the measured shifts of 37 sites.", "The remaining notes are on the crystal's structure and ground state.", "In a crystal of molecules, the gap in r²SCAN+rVV10 was typically 35 to 45% narrower than by G₀W₀ in our tests."], "structure": {"cell": {"a": 7.289, "b": 10.361, "c": 11.884, "alpha": 106.3, "beta": 107.64, "gamma": 89.44}, "sites": [["Fe", "2i", 0.0359, 0.4493, 0.2597], ["Fe", "2i", 0.3739, 0.0949, 0.7754], ["H", "2i", 0.0403, 0.2664, 0.0545], ["H", "2i", 0.0413, 0.2207, 0.6853], ["H", "2i", 0.1079, 0.0942, 0.5654], ["H", "2i", 0.2125, 0.7141, 0.955], ["H", "2i", 0.2716, 0.9352, 0.545], ["H", "2i", 0.3047, 0.3134, 0.1785], ["H", "2i", 0.4202, 0.3894, 0.3433], ["H", "2i", 0.4367, 0.8453, 0.6394], ["C", "2i", 0.0405, 0.7535, 0.7883], ["C", "2i", 0.0653, 0.711, 0.8969], ["C", "2i", 0.087, 0.0284, 0.7186], ["C", "2i", 0.1068, 0.127, 0.66], ["C", "2i", 0.1081, 0.5425, 0.1748], ["C", "2i", 0.1368, 0.5503, 0.4144], ["C", "2i", 0.1486, 0.2778, 0.2973], ["C", "2i", 0.1989, 0.4974, 0.7472], ["C", "2i", 0.201, 0.9169, 0.7061], ["C", "2i", 0.2154, 0.8114, 0.7724], ["C", "2i", 0.2882, 0.3465, 0.2694], ["C", "2i", 0.3279, 0.9172, 0.6343], ["C", "2i", 0.3555, 0.237, 0.8956], ["C", "2i", 0.4415, 0.9639, 0.1193], ["C", "2i", 0.4917, 0.8357, 0.2977], ["O", "2i", 0.158, 0.5978, 0.1169], ["O", "2i", 0.2082, 0.6112, 0.5156], ["O", "2i", 0.3225, -0.0003, 0.0492], ["O", "2i", 0.3487, 0.4612, 0.7504], ["O", "2i", 0.3362, 0.3293, 0.9699], ["O", "2i", 0.3724, 0.7733, 0.8151], ["O", "2i", 0.4098, 0.7966, 0.3516], ["Cl", "2i", 0.0536, 0.9469, 0.1838], ["Cl", "2i", 0.2064, 0.2498, 0.4417]], "relaxed_in": "r²SCAN+rVV10", "starting_structure": "a measured one from the Crystallography Open Database"}, "values": {"sites": {"Fe1": {"isomer_shift_mm_per_s": -0.18, "quadrupole_splitting_mm_per_s": -1.38, "Vzz_1e21_V_per_m2": -7.88, "asymmetry": 0.55, "Vzz_axis": "at 30° to its shortest bond (to C)"}, "Fe2": {"isomer_shift_mm_per_s": -0.18, "quadrupole_splitting_mm_per_s": -1.37, "Vzz_1e21_V_per_m2": -7.94, "asymmetry": 0.47, "Vzz_axis": "at 30° to its shortest bond (to C)"}}, "mean_isomer_shift_mm_per_s": -0.18}, "ground_state": {"method": "r²SCAN+rVV10", "program": "dft", "energy_above_hull_meV_per_atom": 381, "magnetic_order": "none"}, "notes_on_the_results": {"notes": ["By Löwdin's projections, Fe1's d orbitals hold 6.86 electrons, and dxy + dx²−y² − (dxz + dyz)/2 − dz² is −0.18, with z along the axis of Vzz; Fe2's d orbitals hold 6.86 electrons, and dxy + dx²−y² − (dxz + dyz)/2 − dz² is −0.19, with z along the axis of Vzz. These counts move charge from anions to cations, so they compare only between sites with like neighbours, and to about 0.03 electron. A positive imbalance makes Vzz more positive, but uneven p orbitals, which aren't counted, often outweigh it.", "The remaining notes are on the crystal's structure and ground state.", "Its volume ends 7% smaller than in the measured structure from which it began. The calculation leaves out thermal and zero-point expansion."]}, "run_times": {"this_property": ["r²SCAN+rVV10 single point with electric field gradients (68 atoms, 60 k-points): 76 s on 16 vCPUs (Intel Xeon).", "r²SCAN+rVV10 single point (68 atoms, 60 k-points): 94 s on 16 vCPUs (Intel Xeon).", "Together these used 45 vCPU-minutes."]}}